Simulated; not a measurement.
{"formula": "C12H10MgO5S", "space_group": "C2/c", "property": "point defect", "of": {"defect": "F on O's site", "site": ["O", "4e", 0, 0.1319, 0.25]}, "method": {"name": "r²SCAN+rVV10 supercell at one k-point, searched from several starting structures in PBEsol, corrected for its size, and set against HSE06's band edges", "program": "VASP 6.6.1, with our DFT code for the band edges and the permittivity, and pydefect 0.10.1 for the correction"}, "notes": ["Charges from +1 to −1 were calculated, in a supercell of 116 atoms whose images lie 11.4 Å apart. There, at one mean-value k-point, away from Γ, VASP relaxed 13 defect structures with PBEsol, and then, with r²SCAN+rVV10, the best at each charge that the defect held. A relaxation stops, often at its first step in the second functional, once it is predicted to gain under 4 meV more in the first or 8 meV in the second, and that gain is counted. One that runs out of steps may have up to 50 meV left. The size correction (after Kumagai and Oba) uses a static permittivity of 3.4 to 4.6 by axis. Of three sites it is on the one that is lowest at a charge of +1, by 0.21 and 0.35 eV in PBEsol. Its other charges were started only there, and on another site its levels may differ.", "Only the nearest neighbours are listed, so longer bonds may be left out.", "The remaining notes are on the crystal's structure and ground state.", "The gap in r²SCAN+rVV10 is typically 20 to 30% too narrow, by our tests."], "caution": "Some of these results are doubtful; see the notes after them.", "structure": {"cell": {"a": 12.557, "b": 18.567, "c": 5.943, "beta": 113.77}, "sites": [["Mg", "4e", 0, 0.0246, 0.25], ["H", "8f", 0.0173, 0.1642, 0.1398], ["H", "8f", 0.0685, 0.3651, 0.4327], ["H", "8f", 0.1364, 0.1075, 0.7157], ["H", "8f", 0.1946, 0.3123, 0.1996], ["H", "8f", 0.2361, 0.4464, 0.5176], ["C", "8f", 0.1206, 0.335, 0.8118], ["C", "8f", 0.1325, 0.3721, 0.6192], ["C", "8f", 0.1893, 0.0739, 0.0919], ["C", "8f", 0.2024, 0.1124, 0.9011], ["C", "8f", 0.2033, 0.3427, 0.0522], ["C", "8f", 0.2264, 0.4174, 0.6665], ["O", "4e", 0, 0.1319, 0.25], ["O", "8f", 0.0213, 0.2396, 0.9747], ["O", "8f", 0.0985, 0.0308, 0.0469], ["S", "4e", 0, 0.721, 0.25]], "relaxed_in": "r²SCAN+rVV10", "starting_structure": "a measured one from the Crystallography Open Database"}, "values": {"stable_charges": null, "transition_levels": null, "formation_energy_with_fermi_level_at_valence_band_top_eV": null, "formation_energy_with_fermi_level_in_mid_gap_eV": null}, "ground_state": {"method": "r²SCAN+rVV10", "program": "our DFT code", "energy_above_hull_meV_per_atom": 212, "magnetic_order": "none"}, "notes_on_the_results": {"notes": ["The band edges are HSE06's, by our DFT code, 4.2 eV apart. Aligned by the mean electrostatic potential, HSE06's valence-band top lies 0.39 eV below r²SCAN+rVV10's, and its conduction-band bottom 0.34 eV above r²SCAN+rVV10's, whose gap is 3.45 eV with the supercell's settings. Unless it is said below, a deep level stays put while those edges move, so its depth changes by that edge's shift.", "The defect's levels aren't settled, since at a charge of −1 the whole cell rearranged. Started from the same rearrangement, the perfect supercell gains nothing that matters in PBEsol, so the rearrangement is the defect's own, and reaches too far for this cell.", "The study goes on without counting those runs of the defect, so none of the numbers below is settled. As the Fermi level rises through the gap, the defect's charge goes from +1 to −1. (+1/−1) lies 1.80 eV above the valence-band top and 2.37 eV below the conduction-band bottom. It takes more than one electron at once (negative U), and there the charge 0 lies 1.06 eV higher. A missing state could only deepen the donor level.", "At a charge of +1, it has 1 H at 1.11 Å, where O had 2 H at 0.98 Å (of which 1 H is now 1.61 Å away), and one H atom has moved 0.8 Å away from the defect's site. At a charge of −1, it has 1 Mg at 1.81 Å and 1 H at 1.95 Å, where O had 2 H at 0.98 Å and 1 Mg at 1.99 Å (of which 2 H are now 2.44 to 3.13 Å away), and lies 0.6 Å off the site, and one H atom has moved 2.5 Å away from the defect's site.", "Formation energy, not settled: 2.45 eV with the Fermi level in mid-gap (0.94 eV at the valence-band top and 0.37 eV at the conduction-band bottom), with chemical potentials, counted from the elements at 0 K, of −3.97 eV for F and −2.56 eV for O, in equilibrium with elemental C, solid CH₄ from the Materials Project, solid Mg(OH)₂ from the Materials Project and solid Mg(OH)F from the Materials Project. By these energies the crystal can't form from H₂ and O₂ at 1000 K and 1 bar (−0.71 eV for H and −1.10 eV for O), so, of the growths that its competing phases allow, the one that needs the least of those gases is taken, whether or not it is the best. These energies put the crystal 212 meV per atom above its competing phases of other formulas, so it is taken as level with them, which narrows the chemical potentials' range or fixes them.", "At a charge of −1 at least one starting structure didn't settle, or rearranged the whole cell, and is left out."], "on_the_method": {"known_error": "Twenty donors' levels were 0.15 eV from measured ones on average, but the seven deeper than 0.1 eV were 0.4 off and the worst 1.4; formation energies were 0.5 eV off for Schottky and Frenkel pairs, nearly all in halides, and a like calculation of neutral oxygen vacancies was 0.8 eV off."}}, "run_times": {"this_property": ["Our DFT code, r²SCAN single point, 2 runs (58 atoms): 7 s (16 k-points) and 17 s (72 k-points) on 16 vCPUs (AMD EPYC).", "Our DFT code, r²SCAN single point with band energies, 3 runs (58 atoms, 16 k-points): from 14 s (bands at 25 k-points) to 50 s (bands at 64 k-points) on 16 vCPUs, summing to 91 s.", "Our DFT code, HSE06 single point with band energies (58 atoms, 10 k-points, bands at 6 k-points): 4.1 min on 16 vCPUs (AMD EPYC).", "Our DFT code, r²SCAN single point with band energies (58 atoms, 45 k-points, bands at 4 k-points): 13 s on 16 vCPUs (AMD EPYC).", "Our DFT code, r²SCAN DFPT Γ-point phonons, permittivity and Born charges with their ground state (58 atoms, 16 k-points, further k-points of its own for the field's response): 2.2 min on 16 vCPUs (AMD EPYC).", "pydefect, finite-size charge corrections, 11 runs: 2 to 5 s each on 4 vCPUs, summing to 33 s.", "Its runs, timed or not, include those on the perfect crystal, and any on an element, but not those behind its hull of competing phases."]}}